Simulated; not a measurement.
{"formula": "CsH2PO4", "space_group": "P2_1/m", "property": "sound speeds, the Debye temperature, and rough estimates of the thermal conductivity", "method": {"name": "Christoffel's equation for sound, starting from the crystal as relaxed in vdW-DF-cx", "program": "VASP 6.6.1", "run_in": "vdW-DF-cx", "by_quantity": ["Debye temperature, longitudinal speed of sound, transverse speed of sound: vdW-DF-cx, from the elastic constants"], "in_general": "The elastic constants, from strained cells in the ground state's own method, give the speeds and the Debye temperature. Cahill's model gives the conductivity of a glass, and Slack's formula a rough one for the crystal, with no scattering calculated and the anharmonicity guessed from Poisson's ratio. In our test on 51 measured crystals, with r²SCAN's elastic constants, Slack's was typically off by a factor of 2.6, either way. The ground state's own program gives the stresses. Our own scripts fit the elastic constants to them, and apply the published formulas.", "caveats": ["In the real crystal, the H of each of the shortest hydrogen bonds lies in one of two places at random. Here it lies midway between them."]}, "caution": "Some of these results are doubtful; see the notes after them.", "structure": {"cell": {"a": 4.919, "b": 6.267, "c": 7.875, "beta": 108.59}, "sites": [["Cs", "2e", 0.4749, 0.25, 0.7356], ["H", "2a", 0, 0, 0], ["H", "2e", 0.6729, 0.25, 0.3535], ["P", "2e", 0.0269, 0.25, 0.2349], ["O", "2e", 0.3495, 0.25, 0.3216], ["O", "2e", 0.8918, 0.25, 0.3934], ["O", "4f", 0.0883, 0.5461, 0.8782]], "relaxed_in": "vdW-DF-cx", "starting_structure": "a calculated one from the Materials Project"}, "values": {"longitudinal_sound_speed_of_a_polycrystal_in_km/s": 3.38, "shear_sound_speed_of_a_polycrystal_in_km/s": 1.83, "Debye_mean_of_the_sound_speeds_in_km/s": 1.94, "highest_sound_speed_in_any_direction_in_km/s": 5.1, "lowest_sound_speed_in_any_direction_in_km/s": 1.28, "acoustic_impedance_of_a_polycrystal_in_MRayl": 11.2, "Debye_temperature_from_the_elastic_constants_in_K": 238, "least_lattice_thermal_conductivity_at_300_K_by_Cahill's_model_in_W/(m_K)": 0.63, "lattice_thermal_conductivity_at_300_K_by_Slack's_formula_in_W/(m_K)": 0.5}, "notes_on_the_results": {"notes": ["Sound, from the elastic constants by VASP's vdW-DF-cx: in a polycrystal 3.38 km/s lengthwise and 1.83 in shear, from a bulk modulus of 23.2 GPa, a shear modulus of 11.1 GPa and a density of 3.32 g/cm³. Its acoustic impedance is 11.2 MRayl.", "The three waves' speeds in km/s are 5.09, 1.60 and 1.32 along a; 3.17, 1.93 and 1.41 along b; 3.09, 1.89 and 1.87 along c. Over all directions they range from 1.28 to 5.10.", "Debye temperature: 238 K, from a mean speed of 1.94 km/s, which is over the single crystal's directions and weights the slowest waves most.", "Cahill's model gives 0.63 W/(m K) at 300 K for the conductivity that its lattice would have as a glass, which is roughly the least that it could have.", "Slack's formula gives 0.51 W/(m K) at 300 K, for 16 atoms in the primitive cell and a Grüneisen parameter of 1.74, which is only guessed from Poisson's ratio, 0.29. No scattering of phonons was calculated. That is under the value for a glass, so one of the two estimates has failed here."]}, "run_times": {"this_calculation": ["The learned potential PET-OMat, finite-difference Hessian to precondition DFT's relaxation, 9 runs (16 atoms): 8 to 12 s each on 4 vCPUs, summing to 98 s.", "VASP, vdW-DF-cx relaxation in a fixed cell for the elastic constants, 9 runs (16 atoms, 72 k-points): from 2.0 min (2 steps) to 9.7 min (4 steps) on 32 vCPUs, summing to 41 min.", "Together these used 22 vCPU-hours."]}}